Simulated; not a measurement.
{"formula": "CaIr2Si2", "space_group": "I4/mmm", "property": "phonon-limited electrical resistivity", "method": {"name": "Harmonic phonons and their coupling to the electrons by linear response in PBEsol, with spin–orbit coupling, and then the Boltzmann equation, whose result our own script scales to the converged plasma energy", "program": "dft", "known_error": "In our tests on 16 heavy metals it gave 0.6 to 1.3 times the measured resistivities, and typically 0.85 times."}, "notes": ["The mesh of phonons stands for a supercell 12 Å wide. The electrons' smearing of 0.4 eV, with which the phonons were calculated, can hide a weak charge-density wave. For the sums over the Fermi surface, the phonons and their coupling were interpolated onto a much denser mesh.", "The resistivity that is given without an axis is the inverse of the conductivity's mean over directions, the mean free path is a mean too, and the plasma energy a root mean square.", "In our tests on 19 superconductors, which were without spin–orbit coupling, λ in PBEsol missed the value inferred from experiment by a factor of 1.4 on average.", "It's in PBEsol since we don't run r²SCAN's linear response with spin–orbit coupling."], "caution": "Some of these results are doubtful; see the notes after them.", "values": {"resistivity_300K_microohm_cm": 13, "resistivity_by_axis_300K_microohm_cm": {"a": 14, "c": 10}, "resistivity_rise_300K_percent_per_K": 0.39, "resistivity_77K_microohm_cm": 1.6, "resistivity_of_8nm_wire_along_best_of_three_axes_300K_microohm_cm": 27, "current_weighted_mean_free_path_300K_nm": 14, "drude_lifetime_300K_fs": 21, "electronic_thermal_conductivity_by_wiedemann_franz_300K_W_per_m_K": 59, "plasma_energy_eV": 4.3, "plasma_energy_by_axis_eV": {"a": 4.1, "c": 4.8}, "root_mean_square_fermi_speed_1e6_m_per_s": 0.66, "states_of_both_spins_at_fermi_level_per_eV_per_atom": 0.28, "electron_phonon_coupling_lambda": 0.21, "transport_electron_phonon_coupling": 0.22, "phonon_energy_below_which_half_of_the_transport_coupling_lies_meV": 19, "phonon_energy_below_which_half_of_the_resistivity_at_77K_lies_meV": 16}, "structure": {"cell": {"a": 4.087, "c": 9.98}, "sites": [["Ca", "2a", 0, 0, 0], ["Ir", "4d", 0, 0.5, 0.25], ["Si", "4e", 0, 0, 0.3738]], "relaxed_in": "r²SCAN", "starting_structure": "a calculated one from the Open Quantum Materials Database"}, "ground_state": {"method": "r²SCAN", "program": "dft", "energy_above_hull_meV_per_atom": 0, "magnetic_order": "none"}, "notes_on_the_results": {"notes": ["The values aren't for the structure given, but for the one to which it relaxes again in PBEsol without spin–orbit coupling, where its volume is 1.4% smaller.", "In μΩ cm, the resistivity is 1207 times the transport coupling, λ_tr, over the square of the plasma energy in eV, times 0.91 for how fully 300 K excites the phonons, and times 0.99 for the rest: the current favours the states that scatter least, and the bands change within kT of the Fermi level. The rise with temperature and the value at 77 K are by Ziman's formula, which at 77 K lay 10 to 80% above the full Boltzmann equation in our tests.", "The wire is a square one along c, the best of three directions at right angles, whose walls scatter every electron diffusely. Wires in other directions may differ: in our two tests on cubic metals, they gave up to 7% more in NiAl, and about twice as much in ReO₃.", "The mean free path isn't scaled to the converged plasma energy, and its convergence with the mesh for the Fermi surface wasn't checked. With an eighth of the points on the mesh for the Fermi surface, the resistivity comes out within 1%, and the wire's differs by under 1%. The full mesh's density of states is within 3% of the converged one. The phonons' own mesh wasn't refined. At q = (0.5, 0, 0.5) in the reciprocal axes of the cell that is given, where a distortion would double the primitive cell, the phonons are merely interpolated, so an instability there could be missed."]}, "run_times": {"this_property": ["PBEsol single point, 2 runs (5 atoms): 6 s (128 k-points) and 8 s (1,125 k-points) on 4 vCPUs (Intel Xeon).", "PBEsol relaxation (5 atoms, 512 k-points, 5 steps): 12 s on 4 vCPUs (Intel Xeon).", "PBEsol+SOC DFPT electron–phonon coupling with its ground state, Boltzmann resistivity and Eliashberg equations (5 atoms, 432 k-points, 16-point q-mesh, 16,000-point fine k- and q-mesh): 2.2 h on 60 vCPUs (Intel Xeon).", "Together these used 131 vCPU-hours."]}}